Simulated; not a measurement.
{"formula": "Cu2O(SO4)", "space_group": "C2/m", "property": "relaxed structure and ground state", "method": {"name": "optB86b-vdW", "program": "VASP 6.6.1", "in_general": "The crystal is relaxed with density functional theory in VASP, a plane-wave PAW code, using optB86b-vdW, a nonlocal van der Waals functional, with spin. DFT starts from a learned potential's guess (PET-MAD or PET-OMat) where that lies near the starting structure, and from the starting structure too where the guess goes far. A few collinear magnetic orders are tried wherever a moment survives, and the relaxation keeps the starting symmetry unless such an order lowers it. All this is at 0 K, for perfectly ordered crystals, without zero-point energy, spin–orbit coupling or a Hubbard U. VASP gives the energies, forces and stresses, and our own optimiser moves the atoms and the cell, with the stress corrected for the finite cutoff."}, "values": {"volume_Å3_per_atom": 12.03, "density_g_per_cm3": 4.13, "formation_energy_eV_per_atom": -0.99, "band_gap_eV": 0.26, "least_direct_gap_eV": 0.34, "magnetic_order": "antiferromagnetic", "net_spin_moment_μB_per_formula_unit": 0.0, "largest_atomic_spin_moment_μB": 0.49}, "structure": {"cell": {"a": 9.349, "b": 6.343, "c": 7.669, "beta": 122.19}, "sites": [["Cu", "4e", 0.25, 0.25, 0], ["Cu", "4i", 0.0774, 0, 0.2221], ["S", "4i", 0.4079, 0, 0.6842], ["O", "4i", 0.1486, 0, 0.0184], ["O", "4i", 0.3045, 0, 0.4559], ["O", "4i", 0.3077, 0, 0.7801], ["O", "8j", 0.0207, 0.306, 0.7468]], "relaxed_in": "optB86b-vdW", "starting_structure": "a measured one from the Crystallography Open Database", "before_relaxation": {"space_group": "C2/m", "cell": {"a": 9.37, "b": 6.319, "c": 7.639, "beta": 122.34}, "sites": [["Cu", "4e", 0.25, 0.25, 0], ["Cu", "4i", 0.0721, 0, 0.2182], ["S", "4i", 0.3976, 0, 0.6843], ["O", "4i", 0.1514, 0, 0.0217], ["O", "4i", 0.2947, 0, 0.4593], ["O", "4i", 0.2962, 0, 0.7768], ["O", "8j", 0.0084, 0.3094, 0.7502]]}}, "measured": ["Measured at an unlisted temperature: a = 9.370 Å, b = 6.319 Å, c = 7.639 Å and β = 122.34° (Effenberger, Monatshefte für Chemie - Chemical Monthly, 1985; COD 9009694). The relaxed volume is 0.7% larger. In the measured cell, the relaxed fractional coordinates put every atom within 0.14 Å of its measured place."], "notes_on_the_results": {"notes": ["Relaxed Cu₂O(SO₄): space group C2/m, 16 atoms in the primitive cell, 12.03 Å³ per atom, 4.13 g/cm³", "Neighbours: Cu1 has 6 O (2 at 1.89, 2 at 2.01 and 2 at 2.57 Å) [CuO₆ octahedron, uneven bonds, angles 80 to 100°]. Cu2 has 5 O at 1.91 to 2.21 Å [distorted CuO₅ trigonal bipyramid]. S has 4 O (1 at 1.47, 1 at 1.48 and 2 at 1.52 Å). O1 has 4 Cu (2 at 1.89, 1 at 1.93 and 1 at 2.00 Å). O2 has 1 S at 1.48 Å and 1 Cu at 1.91 Å (S–O–Cu 144°). O3 has 1 S at 1.47 Å and 2 Cu at 2.57 Å. O4 has 1 S at 1.52 Å and 2 Cu at 2.01 and 2.21 Å. The shortest Cu–Cu distance is 2.91 Å.", "Formation energy: −0.990 eV per atom, from fcc Cu (space group Fm-3m), orthorhombic S₈ (space group Fddd) and O₂ molecules.", "Magnetism: antiferromagnetic, with no net moment. Spins are parallel out to 2.91 Å, and opposed in half of the Cu1–Cu2 pairs at 3.04 Å and in all of the Cu1–Cu1 pairs at 3.17 Å. The spins form (010) layers 1.6 Å apart, two up and two down. The moments within atomic spheres, whose radii are about 0.4 of each atom's shortest bond and so grow with it, are Cu1 ±0.41, Cu2 ±0.49, O1 ±0.23, O4 ±0.03 μB.", "This is the lowest state found from 15 collinear starts. On the structure relaxed from parallel spins, rougher runs with fewer k-points give the states these energies in meV per Cu, by the share of pairs that are opposed: this order (none of Cu2–Cu2 at 2.90 Å, half of Cu1–Cu2 at 3.04 Å, none of Cu1–Cu1 at 4.69 Å and all of Cu2–Cu2 at 4.89 Å), −13.0; none of Cu2–Cu2 at 2.90 Å, half of Cu1–Cu2 at 3.04 Å, none of Cu1–Cu1 at 4.69 Å and none of Cu2–Cu2 at 4.89 Å, −12.6; all of Cu2–Cu2 at 2.90 Å, half of Cu1–Cu2 at 3.04 Å, all of Cu1–Cu1 at 4.69 Å and none of Cu2–Cu2 at 4.89 Å, −5.0; none of Cu2–Cu2 at 2.90 Å, all of Cu1–Cu2 at 3.04 Å, none of Cu1–Cu1 at 4.69 Å and none of Cu2–Cu2 at 4.89 Å, 0. With each relaxed and with the full k-points, this state lies 15.9 meV per Cu below the state that parallel spins led to. Some spins of a parallel start turned over by themselves, so there is no relaxed parallel state to compare with. The list leaves out further states, from −4.1 up.", "This order shifts atoms by up to 0.03 Å, which is averaged out in the structure above. Before that averaging, Cu1 has 6 O (4 at 1.89 to 2.03 and 2 at 2.56 to 2.59 Å).", "Band gap (optB86b-vdW): 0.26 eV, indirect. The least direct gap is 0.34 eV. That is in the zone of the magnetic cell, which is twice as large as the crystal's primitive cell and folds its bands."]}, "run_times": {"this_calculation": ["VASP, optB86b-vdW single point, 21 runs: from 44 s (16 atoms, 64 k-points, light settings) to 35 min (32 atoms, 32 k-points, spin-polarised, light settings) on 32 vCPUs, summing to 2.0 h.", "The learned potential PET-OMat, finite-difference Hessian to precondition DFT's relaxation, 3 runs: from 10 s (16 atoms) to 15 s (32 atoms) on 4 vCPUs, summing to 38 s.", "VASP, optB86b-vdW relaxation, 3 runs (spin-polarised): from 11 min (16 atoms, 120 k-points, 4 steps) to 11 min (32 atoms, 24 k-points, 4 steps) on 32 vCPUs (AMD EPYC), summing to 33 min.", "VASP, optB86b-vdW single point with band energies (32 atoms, 120 k-points, bands at 207 k-points, spin-polarised): 34 min on 32 vCPUs (AMD EPYC).", "Together these used 101 vCPU-hours."]}}